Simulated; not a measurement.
{"formula": "Ba4Sr3Ca", "space_group": "C2/m", "property": "orbital make-up of the electronic states", "method": {"name": "r²SCAN, with Löwdin's projections of the states", "program": "our DFT code", "known_error": "In our tests on 61 crystals, our DFT code and VASP agreed within 0.05 eV on a centre and 1 point on a share nine times in ten, but another choice of orbitals often changes a share by 10 to 60% of itself, and typically moves a centre by 0.1 eV, or by 0.3 for an early metal's d and 0.7 for a metal's p."}, "notes": ["Our DFT code projects the states on free atoms' orbitals, made orthogonal by Löwdin's method, and our own script averages over energy, so counts and shares are approximate.", "A shell's centre is the mean energy of the middle 80% of its filled states, over all its element's atoms, and its marks are the means around their 10% and 90% points. Its count includes its share of the bonds, so a formally empty shell has one too.", "Energies are from the Fermi level, and states are counted down to −17 eV. A shell may have gaps between its marks, so its centre is a mean and needn't be a level. Weight in a distant band can pull a mark far out, and the centre too.", "Densities of states are of both spins, and are converged to about 5%, except beside narrow peaks and in dips. Those at the Fermi level are averaged over about 0.1 eV, so beside a steep edge they take in its tail.", "The rest of the states lies in shells that aren't named, such as most elements' outer s, or in no orbital, as between the atoms. Most metals' empty p shells aren't projected on, so their neighbours' counts and shares take in part of that weight.", "The empty d shells of Ba, Sr and Ca are projected on for the shares, and not for the counts.", "The d shells of Ba, Sr and Ca are wide enough to take in part of the neighbours' states, so their weight at the Fermi level can be too high.", "These states are calculated without spin–orbit coupling, which would split Ba 5p."], "caution": "The crystal's structure or ground state is in some doubt; see the notes after the results.", "structure": {"cell": {"a": 29.521, "b": 4.439, "c": 7.623, "beta": 105.03}, "sites": [["Ba", "4i", 0.2515, 0, 0.2518], ["Ba", "4i", 0.3794, 0, 0.0416], ["Sr", "2a", 0, 0, 0], ["Sr", "4i", 0.1178, 0, 0.4582], ["Ca", "2d", 0, 0.5, 0.5]], "relaxed_in": "r²SCAN", "starting_structure": "a calculated one from the Alexandria database"}, "values": {"filled_shells": {"Ba 5p": {"electrons_per_atom": 6.0, "centre_eV": -14.58, "lower_mark_eV": -14.7, "upper_mark_eV": -14.5}}, "states_at_the_fermi_level_per_eV_per_atom": 0.47, "mean_states_per_eV_per_atom_in_ranges_from_the_fermi_level": {"−1.5 to 0 eV": 1.0, "−0.3 to 0 eV": 1.22, "0 to 0.3 eV": 0.7, "0 to 1.5 eV": 1.62}, "shares_at_the_fermi_level_percent": {"Ba 5d": 54, "Sr 4d": 25, "Ca 3d": 5, "the rest": 16}, "states_at_the_fermi_level_per_eV_per_atom_of_its_element": {"Ba 5d": 0.51, "Sr 4d": 0.31, "Ca 3d": 0.19}}, "ground_state": {"method": "r²SCAN", "program": "our DFT code", "energy_above_hull_meV_per_atom": 6, "magnetic_order": "antiferromagnetic"}, "notes_on_the_results": {"notes": ["Within 1.5 eV of the Fermi level the density of states, per eV and atom and averaged over about 0.1 eV, is highest (2.13) at the upper end of that range. Within 1.5 eV of the Fermi level it is lowest (0.41) at +0.05 eV.", "The remaining notes are on the crystal's structure and ground state.", "DFT often gives a metal weak moments that the real one lacks, so this one's may not be real."]}, "run_times": {"this_property": ["Our DFT code, r²SCAN single point with density of states, 6 runs (8 atoms, 2,025-point k-mesh for the density of states, spin-polarised): from 15 min (320 k-points) to 36 min (1,152 k-points) on 16 vCPUs, summing to 2.6 h.", "Our DFT code, r²SCAN single point with density of states, 2 runs (8 atoms, 1,152 k-points, 2,025-point k-mesh for the density of states, spin-polarised): 30 to 38 min each on 32 vCPUs (Intel Xeon).", "Our DFT code, r²SCAN single point with density of states, with its SCF unconverged, 2 runs (8 atoms, 1,152 k-points, 2,025-point k-mesh for the density of states, spin-polarised): 32 to 33 min each on 16 vCPUs (AMD EPYC).", "Together these used 95 vCPU-hours.", "Of these, the runs added for the analysis of the shells (methods run: r²SCAN) used 49 vCPU-hours.", "Of these, the runs added for the analysis of the Fermi level (methods run: r²SCAN) used 45 vCPU-hours.", "A calculation may also rest on runs that weren't added for it."]}}